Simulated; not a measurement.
{"formula": "Mn2Sc2O7", "space_group": "Fd-3m", "property": "barrier to an ion's migration", "of": {"ion": "Sc", "charge": 3, "mechanism": "interstitial", "path": "the easiest"}, "method": {"name": "r²SCAN+U (U = 1.7 eV on Mn) in a supercell, on paths from nudged elastic bands in the learned potential PET-OMat", "program": "The DFT code, with UPET 0.3.1 and ASE 3.30 for the paths", "known_error": "For insulators' own interstitials we have compared only four barriers with measurements, and plain r²SCAN was 0.2 to 0.4 eV too low for F in three fluorites, and 0.06 for Ag in AgBr; the highest of those barriers is about 1.0 eV; none of those tests was on a magnet."}, "notes": ["The barrier is the least energy, above the lowest form of one isolated interstitial, at which the hops that were found join into an endless path. The energy to make the interstitial, its binding to other defects, and zero-point motion are left out.", "The potential's own figures, the hops' lengths and the size corrections come from structures that the learned potential PET-OMat relaxed and DFT didn't. The potential was trained on PBE, and has no notion of charge.", "Each energy has its own size correction, for the strain between the defect and its periodic copies, which the potential finds in a cell of 176 atoms. By a sum over point charges, the charge's interaction with its copies makes the barrier too high by about 2.5 eV divided by the static permittivity, which wasn't calculated.", "The search follows a limited number of forms and hops, and can miss a lower path.", "Fixed settings of the search for hops, unless a run says otherwise: BFGS relaxes the defect's forms to 0.015 eV/Å or for 150 steps, whichever comes first. Each hop is first relaxed halfway along, in up to 5 of the roomiest ways past the atoms in between. Only hops that may bear on a barrier, and a few more, get a band, by one of those ways. Another way gets one only if its middle lies below that band's top, so a lower way can be missed. A band starts with 5 to 9 images between its ends, and has springs of 1 eV/Å² and the improved tangent. FIRE moves it to 0.3 eV/Å or for 25 steps, and then, with its top image climbing and looser limits for the others, to 0.04 eV/Å or for 80 steps. A band that passes a resting place is split there. A top image that hasn't settled is then moved on its own, by BFGS. A hop is given up if its ends relax to other places, if over 0.12 eV/Å is left on its top image, or if an atom jumps over 2.2 Å between images. In a larger cell BFGS relaxes each form and saddle to 0.01 eV/Å or for 110 steps, with a saddle kept from moving along its unstable mode, or along its band if none is found. It counts as lost there if its fastest atom's distance to one of its 4 nearest neighbours changes by over 0.3 Å. Any band still running 120 minutes into the search is stopped, and so is any relaxation at 180 minutes.", "Fixed settings of the denser bands in PET-OMat: up to 12 hops that still have no saddle, and may decide the easiest path or the barrier that was asked for, get such bands from two starts, and keep the lower. Those have 7 to 35 images between their ends, whatever number the run has set, and springs of 5 eV/Å². FIRE moves them whole for up to 250 steps, and only then do their top images climb, by BFGS. They are given up 220 minutes into the search, and in this potential the search's other two limits on time are 180 minutes longer than usual.", "Fixed settings of DFT's correction of a hop: it takes up to 10 quasi-Newton steps, which start from the potential's force constants and move no atom over 0.2 Å. They end once the next is predicted to change the energy by under 0.02 eV, or 0.06 after the last that is allowed, and that change is added. A saddle whose first forces reach 0.15 eV/Å (rms) is also tested by a step off it, if any step is left.", "The remaining notes are on the crystal's structure and ground state.", "In our tests on oxides, the gap in r²SCAN with a U missed measured ones by 0.5 eV on average, and was about as often too wide as too narrow.", "r²SCAN+U can choose the wrong magnetic order, or give one to a crystal that really has none."], "caution": "Some of these results are doubtful; see the notes after them.", "structure": {"origin_choice": 2, "cell": {"a": 9.59}, "sites": [["Mn", "16c", 0, 0, 0], ["Sc", "16d", 0.5, 0.5, 0.5], ["O", "8b", 0.375, 0.375, 0.375], ["O", "48f", 0.3351, 0.125, 0.125]], "relaxed_in": "r²SCAN+U (U = 1.7 eV on Mn)", "starting_structure": "a calculated one from the Materials Project"}, "values": {"barrier_eV": 1.5, "path_crosses_the_crystal": "in the (111) plane", "hops_calculated_in_DFT": [{"between": "two like interstitial sites", "atoms_move_by_Å": [2.35, 2.35], "saddle_above_the_lowest_form_eV": 1.5}], "neighbours_of_the_ion_that_moves_farthest": {"at_the_limiting_saddle": "6 O at 1.99 to 2.24 Å and 3 Mn at 2.63 to 3.07 Å", "nearest_other_atom_there": "O at 2.86 Å", "nearest_O_there_had_they_not_moved": "1.60 to 2.36 Å"}, "size_correction_in_the_barrier_eV": -0.33, "by_the_learned_potential_alone": {"barrier_eV": 1.59, "energies_along_the_limiting_hop_without_size_correction_eV": [0.01, 0.28, 1.59, 1.92, 1.61, 0.34, 0.02], "limiting_hop_bows_by_Å": 0.0}}, "ground_state": {"method": "r²SCAN+U", "program": "dft", "energy_above_hull_meV_per_atom": 0, "magnetic_order": "ferromagnetic"}, "notes_on_the_results": {"notes": ["The supercell has 88 atoms and repeats every 9.6 Å, with the crystal's lattice held. The interstitial is made by adding Sc³⁺, against a uniform background charge, so no polaron goes with it. A real interstitial may take a lower charge than that.", "As the potential relaxes it, without DFT, the interstitial is at (0.00, 0.25, 0.00), with 7 O at 2.07 to 2.12 Å, 3 Mn at 2.63 Å and 3 Sc at 2.78 Å.", "The supercell's net moment is 48.0 μB with the interstitial at rest, and 48.0 at the saddle. Each was started from one pattern of spins, and other states of the spins or orbitals, which weren't searched, could shift the barrier.", "On the potential's interstitial and saddle, r²SCAN+U found forces of 0.15 eV/Å (rms). Relaxing them in r²SCAN+U moved atoms by up to 0.04 Å. That took 1 step for the interstitial and 1 step for the saddle.", "Of 9 candidate hops, the potential has a finished band for 5. The search dropped 1 of the 9 beforehand, for lying over about 5 eV halfway or for sliding to another resting place. With no correction for the cell's size, it has the limiting hop's top at 1.92 eV. The lowest hops that this calculation left to the potential are one of 3.39 Å along ⟨110⟩, with its top at 2.35 eV; one in which 2 atoms move together, by 4.18 and 2.35 Å, at 3.18 eV by a path that bows 2.2 Å; one in which 2 atoms move together, by 2.35 and 2.35 Å, at 3.18 eV. Those with no finished band include one in which 2 atoms move, by 2.35 and 2.35 Å, whose roughly relaxed middle lies at 1.96 eV.", "No barrier is given for all three directions, since the search in the learned potential failed to reach the saddle of a hop that may decide the barrier.", "To the potential this lattice is squeezed, with a mean pressure of 7.6 GPa, which can shift its own values. PET-OMat learned the oxides and fluorides of Mn with a Hubbard U. PET-OMat takes no spins as input, and learned mostly from parallel ones.", "In the supercell the potential has 1.92 eV for the saddle that limits its own easiest path, and on the same structures, with no atom moved, a second potential, MACE-MPA-0, has 1.99 eV."]}, "run_times": {"this_property": ["The learned potential PET-OMat, relaxations and nudged elastic bands for an interstitial's hops, then single points of the smaller cell in MACE-MPA-0 (89 atoms, at least 5 paths, minima and saddles relaxed again with 177 atoms): 94 min on 16 vCPUs (AMD EPYC).", "The learned potential PET-OMat, finite-difference Hessian to precondition DFT's steps, 2 runs (89 atoms): 88 to 93 s each on 4 vCPUs (AMD EPYC).", "r²SCAN+U single point, 4 runs (89 atoms, 1 k-point, spin-polarised, charged cell): 48 to 51 s each on 4 vCPUs, summing to 3.3 min.", "Together these used 26 vCPU-hours."]}}